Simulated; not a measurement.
{"formula": "NiPd2Ga8", "space_group": "C2/m", "property": "optical response and colour of a metal", "method": {"name": "r²SCAN", "program": "dft", "known_error": "In our tests on 21 metals, its reflectance near 633 nm missed the measured one by 4 percentage points in the median, but by 19 to 28 in copper, TiN and AuAl₂, and in an earlier test by 38 in VN."}, "notes": ["The spectrum is that of independent particles, without local fields or spin–orbit coupling. The free electrons' damping isn't calculated, but taken as 0.1 eV. The transitions between bands are smeared by 0.1 eV, and their lifetimes, which would smooth peaks and dips, are left out.", "A reflectance is a flat surface's at normal incidence, and the colour is that of its mirror reflection in daylight. They and ε are means over polarisations. The film is free-standing and has that mean ε, and the sunlight is AM1.5G. The sphere is far smaller than the wavelength, and a value for a range is a mean over photon energy.", "The lowest plasmon is taken as the first energy at which ε₁ rises through zero with an ε₂ under 2, or under 5 if that zero is sharp. The strongest peak of energy loss can lie far higher. Over 8 eV ε₁ often grazes zero, so the plasmon can be many eV wide, and another zero could have counted. Its energy hasn't been tested against measurement."], "structure": {"cell": {"a": 17.111, "b": 3.945, "c": 5.459, "beta": 107.93}, "sites": [["Ni", "2a", 0, 0, 0], ["Pd", "4i", 0.333, 0, 0.317], ["Ga", "4i", 0.1024, 0, 0.4003], ["Ga", "4i", 0.1417, 0, 0.9639], ["Ga", "4i", 0.2776, 0, 0.7206], ["Ga", "4i", 0.48, 0, 0.2396]], "relaxed_in": "r²SCAN", "starting_structure": "a calculated one from the Alexandria database"}, "values": {"unscreened_plasma_energy_of_free_electrons_eV": 5.73, "least_unscreened_plasma_energy_over_polarisations_eV": 5.35, "polarisation_of_plasmon_and_onset": "in the direction in which the crystal conducts best", "lowest_plasmon_eV": 14.72, "interband_onset_eV": null, "reflectance_percent": {"450 nm": 65, "550 nm": 68, "633 nm": 69, "650 nm": 70}, "permittivity_at_633_nm": {"ε1": -15, "ε2": 27}, "interband_ε2": {"0.5 eV": 100, "0.75 eV": 68, "1 eV": 56, "1.25 eV": 42, "1.5 eV": 36, "2 eV": 26, "3 eV": 13, "5 eV": 7.8}, "plasmonic_quality_−ε1/ε2_at_633_nm": 0.55, "colour_CIELAB": {"L*": 86, "a*": -1, "b*": 3, "C*": 3}, "sunlight_absorbed_by_an_opaque_piece_percent": 29, "daylight_through_a_10_nm_film_percent": 17, "width_of_hyperbolic_range_eV": 0.0, "absorption_of_a_small_sphere_in_water_um2_per_um3": {"400 to 700 nm": 12, "700 to 1350 nm": 3.2}, "mean_interband_ε2_from_800_to_2500_nm": 56}, "ground_state": {"method": "r²SCAN", "program": "dft", "energy_above_hull_meV_per_atom": 78, "magnetic_order": "none"}, "notes_on_the_results": {"notes": ["The free electrons' plasma energy is 5.73 eV (6.1 along b, 5.7 at 30° from c and 5.3 at 12° from a). The plasmon is given for light polarised in the direction in which the crystal conducts best. With the transitions between bands, the lowest plasmon lies at 14.72 eV, where that polarisation's ε₁ rises through zero and ε₂, with the free electrons' part, is 0.65.", "For light polarised in the direction in which the crystal conducts best, the ε₂ of the transitions between bands is already over 1 at 0.3 eV, the lowest energy that is looked at, so no onset is given. A clear window, in which it stays under 1 just above the plasmon, is looked for only where the plasmon lies under 5 eV.", "At 633 nm, by axis, ε is −23 + 31i at 54° from c, −12 + 24i along b and −8.9 + 26i at 36° from a. Depending on the polarisation, the reflectance runs from 65 to 75%, a contrast of 10 points.", "The absorption of a small sphere of it in water has no strong, clear peak between 0.5 and 5 eV, but rises to 66 μm² per μm³ by 5 eV. The sphere's plasmon needs ε₁ near −3.5 and a small ε₂."]}, "run_times": {"this_property": ["r²SCAN single point with independent-particle optics (11 atoms, 405 k-points, 149 bands, k·p interpolation between the k-points): 94 s on 16 vCPUs (Intel Xeon)."]}}